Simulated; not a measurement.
{"formula": "KIn2TiCl6", "space_group": "P-1", "property": "magnetic ground state among collinear orders", "method": {"name": "r²SCAN+U+rVV10 (U = 1.4 eV on Ti)", "program": "dft", "known_error": "On oxides and halides with a U in our tests, it told rightly whether a magnet has a net moment or is an antiferromagnet in 158 of 184, missed measured ordered moments by 0.3 μB on average, and gave an order to 10 of 11 that really have none. Its competing phases and elements may have used any of our builds. Put on one zero, their energies agreed within 0.13 meV per atom in nine of ten, but about one magnetic run in fifty ended in another state."}, "notes": ["The moments are spins alone, and a site's is that within a sphere whose radius is about 0.4 of its atom's shortest bond.", "In our tests on five chlorides and bromides, the gap in r²SCAN with a U was up to 1.5 eV too narrow.", "A U can give moments to a compound with one d electron that really has none, as it does the metal SrVO₃, and VO₂, whose ions really pair.", "With a U, an order of the d orbitals can distort a crystal far more than it really does."], "caution": "Some of these results are doubtful; see the notes after them.", "values": {"magnetic_order": "ferromagnetic", "kind_of_order_is_decided_in_this_method": false, "net_moment_μB_per_formula_unit": 1.0, "magnetisation_T": 0.041, "site_moments_μB": {"Ti": 0.83}, "list_of_orders": [{"order": "spins opposed in all of the Ti–Ti pairs at 6.94 Å and all at 6.98 Å", "energy_meV_per_magnetic_atom": -0.2}, {"order": "spins opposed in all of the Ti–Ti pairs at 6.94 Å and half at 6.98 Å", "energy_meV_per_magnetic_atom": -0.2}, {"order": "spins opposed in none of the Ti–Ti pairs at 6.94 Å and half at 6.98 Å", "energy_meV_per_magnetic_atom": -0.1}, {"order": "parallel spins", "energy_meV_per_magnetic_atom": 0}]}, "structure": {"cell": {"a": 6.939, "b": 6.978, "c": 6.992, "alpha": 68.94, "beta": 68.62, "gamma": 69.42}, "sites": [["K", "1a", 0, 0, 0], ["In", "2i", 0.2574, 0.2785, 0.2515], ["Ti", "1h", 0.5, 0.5, 0.5], ["Cl", "2i", 0.1829, 0.674, 0.3641], ["Cl", "2i", 0.3173, 0.6351, 0.8173], ["Cl", "2i", 0.3692, 0.1882, 0.6781]], "relaxed_in": "r²SCAN+U+rVV10 (U = 1.4 eV on Ti)", "starting_structure": "a calculated one from the Alexandria database"}, "ground_state": {"method": "r²SCAN+U+rVV10", "program": "dft", "energy_above_hull_meV_per_atom": 14}, "notes_on_the_results": {"notes": ["By their coarse meshes of k-points, the list's energies can be several meV off.", "The lowest orders that were compared lie within 1 meV per magnetic atom of each other, so in this method the crystal would order only below about 10 K, if at all, unless other pairs of spins couple more strongly.", "The crystal's relaxation moved far from the starting structure.", "The crystal's relaxation began in space group R3 with 10 atoms in the primitive cell, and didn't keep that symmetry.", "The magnetic order is undecided, since the lowest states are too close to rank with confidence. One of them has opposed spins and no net moment, and the values are for another.", "No state is clearly lower than this one, of those found from 13 collinear starts. The list's distances and energies, per Ti, are from rougher runs with fewer k-points, on the structure relaxed from parallel spins. With the full k-points, and relaxed only where that promised a gain, the best other state lies 0.2 meV per Ti lower. That is so slight that parallel spins are shown by convention. The gap depends on the order: in r²SCAN+U+rVV10 and on the same k-points, another state, with opposed spins and no net moment, has a gap that is 0.29 eV wider. The list leaves out further states, from 0.0 up.", "The electrons with a U may settle in several states, and this is the lowest that a search found in this cell. The orbitals with a U have less symmetry than the starting structure, and the atoms were free to follow. A run that starts from free atoms' orbitals, with high parallel spins, ends instead in a metal. That lies 39 meV per atom above the lowest state that a search of the orbitals finds, with both on a starting guess that a learned potential had relaxed and DFT hadn't."]}}